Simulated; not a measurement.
{"formula": "Ni2RuPt3", "space_group": "Cmmm", "property": "magnetic ground state among collinear orders", "method": {"name": "r²SCAN", "program": "dft", "known_error": "On metals of V to Ni other than oxides and halides in our tests, it told rightly whether a magnet has a net moment or is an antiferromagnet in 82 of 96, made strong magnets' net moments 14% too large on average, and gave moments to 13 of 22 that have no magnetic order. Its competing phases and elements may have used any of our builds. Put on one zero, their energies agreed within 0.13 meV per atom in nine of ten, but about one magnetic run in fifty ended in another state."}, "notes": ["The moments are spins alone, and a site's is that within a sphere whose radius is about 0.4 of its atom's shortest bond.", "A label such as Ni1 counts that element's sites, in the structure's order.", "The values with spin–orbit coupling rest on a further run, with no atom moved and the spins started along c. All the others leave it out.", "Moments that are too large can reverse the polarisation's sign, as they do in iron.", "In our tests r²SCAN made most magnetic metals' net moments too large, a few by over half. A weak moment can be several times too large, and even a large one may not be real.", "The magnetic orders were compared without spin–orbit coupling, which is strong on Ru, and can change which is lowest."], "caution": "Some of these results are doubtful; see the notes after them.", "structure": {"cell": {"a": 3.815, "b": 11.47, "c": 7.454}, "sites": [["Ni", "2a", 0, 0, 0], ["Ni", "2d", 0, 0, 0.5], ["Ni", "4i", 0, 0.3313, 0], ["Ru", "4j", 0, 0.3291, 0.5], ["Pt", "4l", 0, 0.5, 0.2453], ["Pt", "8n", 0, 0.1651, 0.2443]], "relaxed_in": "r²SCAN", "starting_structure": "a calculated one from the Alexandria database"}, "values": {"magnetic_order": "ferromagnetic", "kind_of_order_is_decided_in_this_method": true, "net_moment_μB_per_formula_unit": 3.21, "magnetisation_T": 0.46, "site_moments_μB": {"Ni1": 0.97, "Ni2": 0.89, "Ni3": 0.86, "Ru": 0.77, "Pt1": 0.27, "Pt2": 0.25}, "spin_polarisation_at_fermi_level_percent": -15, "with_spin_orbit": {"sizes_of_spin_moments_μB": {"Ni": {"from": 0.79, "to": 0.93}, "Ru": 0.69, "Pt": 0.23}, "net_spin_moment_μB_per_formula_unit": 2.94}, "without_it_on_the_same_k_points": {"sizes_of_spin_moments_μB": {"Ni": {"from": 0.84, "to": 0.97}, "Ru": 0.75, "Pt": 0.25}, "net_spin_moment_μB_per_formula_unit": 3.15}, "list_of_orders": [{"order": "parallel spins", "energy_meV_per_magnetic_atom": 0}, {"order": "spins opposed in none of the Ru–Ru pairs at 2.63 Å, none of the Ni3–Ni3 pairs at 2.67 Å, none of the Ni1–Ni3 pairs at 2.72 Å, none of the Ni2–Ru pairs at 2.74 Å and half of the Ni1–Ni2 pairs at 3.73 Å", "energy_meV_per_magnetic_atom": 10.1}, {"order": "spins opposed in all of the Ru–Ru pairs at 2.63 Å, all of the Ni3–Ni3 pairs at 2.67 Å, all of the Ni1–Ni3 pairs at 2.72 Å, none of the Ni2–Ru pairs at 2.74 Å and none of the Ni1–Ni2 pairs at 3.73 Å", "energy_meV_per_magnetic_atom": 12.8}, {"order": "Ni opposed to Ru (spins opposed in none of the Ru–Ru pairs at 2.63 Å, none of the Ni3–Ni3 pairs at 2.67 Å, none of the Ni1–Ni3 pairs at 2.72 Å, all of the Ni2–Ru pairs at 2.74 Å and none of the Ni1–Ni2 pairs at 3.73 Å)", "energy_meV_per_magnetic_atom": 16.6}]}, "ground_state": {"method": "r²SCAN", "program": "dft", "energy_above_hull_meV_per_atom": 56}, "notes_on_the_results": {"notes": ["By their coarse meshes of k-points, the list's energies can be several meV off.", "The polarisation is averaged over about 0.1 eV, and is negative since it favours the minority spin.", "This is the lowest state found from 36 collinear starts. The list's distances and energies, per Ni or Ru atom, are from rougher runs with fewer k-points, on the structure relaxed from parallel spins. With the full k-points, and relaxed only where that promised a gain, the best other state lies 8.1 meV per Ni or Ru atom higher. The list leaves out further states, from +13.0 up."]}}